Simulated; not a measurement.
{"formula": "TiAl3", "space_group": "I4/mmm", "property": "relaxed structure and ground state", "method": {"name": "r²SCANh", "program": "dft", "in_general": "The crystal is relaxed with density functional theory in a plane-wave PAW code, using r²SCANh, a hybrid of r²SCAN with a tenth of exact exchange, with spin. DFT starts from a learned potential's guess (PET-MAD or PET-OMat) where that lies near the starting structure, and from the starting structure too where the guess goes far. A few collinear magnetic orders are tried wherever a moment survives, and the relaxation keeps the starting symmetry unless such an order lowers it. All this is at 0 K, for perfectly ordered crystals, without zero-point energy, spin–orbit coupling, a Hubbard U or long-range dispersion forces. Here r²SCAN relaxes each crystal first and searches its magnetic orders. r²SCANh then relaxes it again on a coarser k-mesh, and its energy is corrected to the usual mesh by the change that r²SCAN shows between the two. That leaves an error of about 2 meV per atom in an insulator, and up to 20 in a metal. Where both functionals give a crystal no moments and a gap of over 0.15 eV, and r²SCAN shows that the coarser mesh displaces its structure, that is corrected in the same way."}, "notes": ["r²SCANh began from r²SCAN's result, and ran on a coarser k-mesh. Its energy is corrected to the usual mesh by the change that r²SCAN shows between the two, which in a metal leaves it uncertain by 5 to 20 meV per atom."], "structure": {"cell": {"a": 3.812, "c": 8.57}, "sites": [["Ti", "2a", 0, 0, 0], ["Al", "2b", 0, 0, 0.5], ["Al", "4d", 0, 0.5, 0.25]], "relaxed_in": "r²SCANh", "starting_structure": "a calculated one from the Materials Project", "before_relaxation": {"space_group": "I4/mmm", "cell": {"a": 3.822, "c": 8.561}, "sites": [["Ti", "2a", 0, 0, 0], ["Al", "2b", 0, 0, 0.5], ["Al", "4d", 0, 0.5, 0.25]]}}, "values": {"volume_Å3_per_atom": 15.56, "density_g_per_cm3": 3.44, "band_gap_eV": 0.0, "magnetic_order": "none"}, "notes_on_the_results": {"notes": ["Relaxed TiAl₃: space group I4/mmm, 4 atoms in the primitive cell, 15.56 Å³ per atom, 3.44 g/cm³", "Neighbours: Ti has 12 Al (4 at 2.70 and 8 at 2.87 Å) [cuboctahedron]. Al1 has 4 Ti at 2.70 Å and 8 Al at 2.87 Å [cuboctahedron]. Al2 has 8 Al (4 at 2.70 and 4 at 2.87 Å) and 4 Ti at 2.87 Å [cuboctahedron]. The shortest Ti–Ti distance is 3.81 Å.", "Formation energy: −0.453 eV per atom, from hcp Ti (space group P6_3/mmc) and fcc Al (space group Fm-3m).", "Magnetism: no moments. No lower state with moments came from a search in r²SCAN, or from a start with high spins in r²SCANh.", "r²SCAN had relaxed the crystal to 15.65 Å³ per atom.", "Band gap (r²SCANh): none, so it is a metal."]}, "run_times": {"this_calculation": ["r²SCAN single point, 9 runs: from 3 s (4 atoms, 147 k-points, spin-polarised) to 10 s (8 atoms, 256 k-points, spin-polarised, light settings) on 4 vCPUs, summing to 48 s.", "r²SCAN relaxation, 2 runs (4 atoms): 6 s (600 k-points, 4 steps) and 12 s (3,456 k-points, 5 steps) on 4 vCPUs.", "r²SCANh single point, 3 runs (4 atoms, 432 k-points): from 24 s to 83 s (spin-polarised) on 16 vCPUs, summing to 2.6 min.", "r²SCANh relaxation (4 atoms, 432 k-points, 4 steps): 49 s on 16 vCPUs (AMD EPYC).", "Together these used 59 vCPU-minutes."]}}